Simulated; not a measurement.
{"what": "The passage of one Sb atom through monolayer 1H-WS₂ with two neighbouring empty S columns.", "series": ["Metals through monolayer 1H-WS₂ with two neighbouring empty S columns (the metal changes)", "Sb through openings in monolayer 1H-WS₂ (the opening changes)"], "method": "Plane-wave PAW DFT in our DFT code, with a smooth cutoff about 330 eV, Gaussian smearing of 0.01 eV, a dipole correction and a search for lower electronic states at each minimum and top. Structures, and every value that names no other method, are from r²SCAN+rVV10 on Γ alone, at its own lattice constant. The values of HSE06+rVV10, rev-vdW-DF2, RPBE are single points at those structures, and not their own minima or saddles. HSE06's rVV10 has our DFT code's own fitted damping. RPBE has no dispersion. Each value under energies includes the change that r²SCAN+rVV10 gave on a Γ-centred 3×3 k-mesh. The periodic cell is neutral, with one guest, and the sheet free-standing, with no substrate, metal film or field. Energies are static, with no zero-point or thermal terms, and with collinear spin and no spin–orbit coupling.", "search": "The learned potential PET-MAD-S 1.6 proposed the structures: it dropped the atom on up to ten spots of each face (or of one, where they're alike) and put it at 16 random places in the sheet, all within 3.0 Å of the defect's middle, and relaxed 9 ways through, of which 2 had their minima relaxed in DFT. The minima and tops given here were then relaxed in r²SCAN+rVV10, with every atom free and the cell fixed, the tops by a climbing elastic band. The atom was also dropped into the widest channel in r²SCAN+rVV10 itself. The path is the lowest over all those hops, which may be joined through copies by symmetry. Hops that looked far lower than the highest weren't climbed. No path was tried on which the atom stays behind in place of one of the sheet's, so a lower route may exist.", "lab_check": "The barriers are unchecked, as we found no measured one for a metal's passage through a known opening. Against related measurements, mostly on supported sheets or bulk crystals, r²SCAN+rVV10 missed two of our marks. Taking a top under the free atom's energy plus 0.3 eV as passable, it gave 4 of 5 reported outcomes (3 of them inferred with DFT's help), but not the only one that was blocked, Au at bilayer silica. For K on graphene it gave a binding 46% (0.46 eV) stronger, and a height just over 7% lower, than those on graphite, against marks of 25% and 7%. It met our marks on 6 bond lengths in graphene's holes (1.2% off on average; 4 are EXAFS fits of N-doped carbon powders) and on adatoms' sites and magnetism (5 of 6 right, but not Co's site).", "known_errors": "The search can miss a lower path or minimum. A second one, with other random starts and twice the effort, moved 5 of 58 random cases' barriers by over 0.1 eV: one down by 0.4 eV (53%), and four up by 8 to 14%. Another learned potential led DFT to a barrier over 0.1 eV lower in 2 of 27 (by 4 to 5%), and to such a deeper minimum in 1 of 28 (by 7% of its binding). Cells about twice as large moved 10 barriers by 0.05 eV on average (1.5% of their mean, but 45% of the smallest), and their binding energies by up to 7%, though the cases that depend most on the k-mesh weren't among them. In 4 cases VASP, on the same structures, differed by up to 0.02 eV in the barrier (at most 8%) and up to 0.13 eV in the binding energy (29% of that one).", "definitions": "A minimum counts if the guest has pulled none of the sheet's atoms from its place and lies within 3.8 Å of the defect's axis, or else only where no other was found. A landing is the lowest such one that an atom dropped from that side relaxed into, which can lie within the sheet, or at which the proposed paths stopped at over 2.1 Å from the middle on that side, if the way from there has the same top. A barrier is the path's top over that landing, so it leaves out the energy to get away again afterwards. The binding energy is the free atom's and the empty sheet's, less that of the deepest minimum that counts, which needn't lie on the path. A height is over the sheet's middle plane, as that lies about the atom. The solid metal is rhombohedral Sb.", "empty_sheet": {"cell": "W27S50", "unstrained_lattice_constant_A": 3.17, "faces_are_alike": true, "widest_straight_channel_radius_to_the_nuclei_A": 1.65, "cell_moment_muB": {"r²SCAN+rVV10": 0.0, "HSE06+rVV10": 0.0, "rev-vdW-DF2": 0.0, "RPBE": 0.0}, "highest_filled_and_lowest_empty_level_from_the_upper_vacuum_eV": {"r²SCAN+rVV10": [-5.85, -5.03], "HSE06+rVV10": [-6.12, -4.89]}, "about": "This is the lowest form that was found from starts near the plain cut. One whose atoms have hopped to other sites could be lower.", "largest_move_as_the_opening_relaxed_A": 0.28}, "free_atom_moment_muB": {"r²SCAN+rVV10": 3.0, "HSE06+rVV10": 3.0, "rev-vdW-DF2": 3.0, "RPBE": 3.0}, "energies": {"barrier_from_above_eV": {"r²SCAN+rVV10": 3.75, "HSE06+rVV10": 3.41, "rev-vdW-DF2": 3.92, "RPBE": 4.3}, "binding_energy_eV": {"r²SCAN+rVV10": 3.15, "HSE06+rVV10": 3.58, "rev-vdW-DF2": 3.22, "RPBE": 2.25}, "top_over_the_free_atom_eV": {"r²SCAN+rVV10": 0.6, "HSE06+rVV10": -0.17, "rev-vdW-DF2": 0.7, "RPBE": 2.05}, "deepest_minimum_over_the_solid_metal_eV": {"r²SCAN+rVV10": -0.35}, "top_over_the_solid_metal_eV": {"r²SCAN+rVV10": 3.39}, "deepest_minimum_over_an_adatom_on_the_perfect_sheet_eV": {"r²SCAN+rVV10": -2.91, "HSE06+rVV10": -3.3, "rev-vdW-DF2": -2.93, "RPBE": -2.34}, "top_over_an_adatom_on_the_perfect_sheet_eV": {"r²SCAN+rVV10": 0.84, "HSE06+rVV10": 0.11, "rev-vdW-DF2": 0.99, "RPBE": 1.96}}, "agreement": {"barrier_from_above": "The 4 functionals span 0.89 eV (24% of r²SCAN+rVV10's value), and agree on the sign.", "binding_energy": "The 4 functionals span 1.33 eV (42% of r²SCAN+rVV10's value), and agree on the sign.", "top_over_the_free_atom": "The 4 functionals span 2.22 eV (370% of r²SCAN+rVV10's value), and differ in sign."}, "rates": {"about": "log₁₀ of the passages a second of an atom at the upper landing, by Arrhenius's law with an assumed, and not calculated, attempt frequency of 10¹³ per second. It leaves out getting away on the far side, and the atom's leaving by easier ways.", "at_100_C": {"r²SCAN+rVV10": -37.6, "HSE06+rVV10": -33.1, "rev-vdW-DF2": -39.9, "RPBE": -45.1, "spread_in_decades": 12.0}, "at_400_C": {"r²SCAN+rVV10": -15.1, "HSE06+rVV10": -12.5, "rev-vdW-DF2": -16.3, "RPBE": -19.2, "spread_in_decades": 6.7}}, "landing_from_above": {"height_A": 2.18, "nearest_neighbours_A": {"W": [2.72, 2.77, 2.88]}, "guest_hirshfeld_moment_muB": 0.28, "guest_bader_charge_e": 0.13, "largest_move_of_a_sheet_atom_A": 0.24, "cell_moment_muB": {"r²SCAN+rVV10": 1.0, "HSE06+rVV10": 1.0, "rev-vdW-DF2": 1.0, "RPBE": 1.0}, "highest_filled_and_lowest_empty_level_from_the_upper_vacuum_eV": {"r²SCAN+rVV10": [-5.75, -5.36], "HSE06+rVV10": [-5.98, -5.28]}}, "top_of_the_path": {"height_A": 0.0, "nearest_neighbours_A": {"W": [2.43, 2.48, 2.56, 3.07]}, "guest_hirshfeld_moment_muB": 0.07, "guest_bader_charge_e": -0.29, "sheet_bonds_opened": ["W–W from 2.84 to 4.71 Å"], "sheet_bonds_made": ["S–W from 3.93 to 2.59 Å", "S–W from 3.93 to 2.59 Å"], "largest_move_of_a_sheet_atom_A": 1.43, "cell_moment_muB": {"r²SCAN+rVV10": 1.0, "HSE06+rVV10": 1.0, "rev-vdW-DF2": 1.0, "RPBE": 1.0}, "highest_filled_and_lowest_empty_level_from_the_upper_vacuum_eV": {"r²SCAN+rVV10": [-5.03, -4.66], "HSE06+rVV10": [-5.3, -4.53]}, "energy_of_bending_the_sheet_alone_eV": 4.92}, "path": {"about": "From above to below, in r²SCAN+rVV10, without the finer mesh. Energies count from the landing from above, and the images' include the smearing's entropy.", "steps": [{"minimum_eV": 0.0, "height_A": 2.18, "nearest_neighbours_A": {"W": [2.72, 2.77, 2.88]}}, {"hop": "climbed", "top_eV": 3.7, "images_height_A": [2.18, 1.86, 1.47, 1.08, 0.0, -0.77, -1.49, -1.83, -2.18], "images_eV": [0.0, 1.27, 2.3, 2.79, 3.7, 3.14, 2.27, 1.27, 0.0], "images_cell_moment_muB": [1.0, 1.0, 1.0, 1.0, 1.0, 1.0, 1.0, 1.0, 1.0]}, {"minimum_eV": 0.0, "height_A": -2.18, "nearest_neighbours_A": {"W": [2.72, 2.77, 2.88]}}], "crosses_this_far_from_the_axis_A": 0.9, "higher_paths_tops_eV": [3.9]}, "structures": {"about": "Cartesian positions in Å, from r²SCAN+rVV10, of the guest and of 24 of the sheet's atoms about its way.", "cell": [[14.265, 8.236, 0.0], [-14.265, 8.236, 0.0], [0.0, 0.0, 17.0]], "empty": ["W 2.15 -0.56 0.00", "S 3.81 -1.35 1.55", "S 3.81 -1.35 -1.55", "S -3.83 1.38 1.56", "S -3.83 1.38 -1.56", "W -0.69 -0.40 0.00", "W -2.21 2.18 0.00", "S -2.34 4.01 1.55", "S -2.34 4.01 -1.55", "W 0.59 2.14 0.00", "S 2.17 1.25 1.56", "S 2.17 1.25 -1.56", "W -0.79 4.97 0.00", "S 0.74 3.97 1.55", "S 0.74 3.97 -1.55", "W 3.87 2.24 0.00", "W -2.27 -3.11 0.00", "S -0.72 -4.00 1.56", "S -0.72 -4.00 -1.56", "W 0.79 -3.00 0.00", "S 2.30 -4.03 -1.55", "W -3.83 -0.41 0.00", "S -2.14 -1.23 1.59", "S -2.14 -1.23 -1.59"], "landing_from_above": ["Sb -0.67 1.11 2.23", "W 2.18 -0.53 0.06", "S 3.85 -1.35 1.58", "S 3.80 -1.34 -1.52", "S -3.89 1.37 1.59", "S -3.82 1.38 -1.51", "W -0.61 -0.59 0.11", "W -2.23 2.24 0.09", "S -2.37 4.08 1.60", "S -2.33 4.03 -1.51", "W 0.67 2.21 0.07", "S 2.33 1.32 1.58", "S 2.18 1.25 -1.51", "W -0.79 5.00 0.03", "S 0.80 4.08 1.58", "S 0.74 4.01 -1.53", "W 3.92 2.26 -0.02", "W -2.33 -3.18 -0.02", "S -0.74 -4.05 1.55", "S -0.71 -4.02 -1.57", "W 0.77 -3.02 0.02", "S 2.30 -4.02 -1.55", "W -3.87 -0.45 0.03", "S -2.27 -1.42 1.61", "S -2.18 -1.26 -1.52"], "top_of_the_path": ["Sb -0.61 0.61 0.00", "W 2.20 -0.65 0.00", "S 3.83 -1.37 1.55", "S 3.83 -1.37 -1.55", "S -3.84 1.41 1.54", "S -3.84 1.41 -1.54", "W -0.67 -1.83 0.00", "W -2.29 2.53 0.00", "S -2.34 4.22 1.61", "S -2.34 4.22 -1.61", "W 0.81 2.64 0.00", "S 2.23 1.31 1.53", "S 2.23 1.31 -1.53", "W -0.78 5.13 0.00", "S 0.79 4.28 1.64", "S 0.79 4.28 -1.64", "W 3.88 2.28 0.00", "W -2.67 -3.38 0.00", "S -0.71 -3.94 1.51", "S -0.71 -3.94 -1.51", "W 1.19 -3.37 0.00", "S 2.56 -4.19 -1.67", "W -3.96 -0.45 0.00", "S -2.46 -1.53 1.59", "S -2.46 -1.53 -1.59"]}, "run_times": ["relaxation with r²SCAN+rVV10 in our DFT code (3 atoms): 5 s on 8 vCPUs (AMD EPYC).", "starting structures, relaxed by the learned potential PET-MAD-S 1.6 (77 atoms): 58 s on 4 vCPUs (AMD EPYC).", "r²SCAN+rVV10 relaxations in our DFT code, with searches for lower electronic states, 21 runs (77 to 78 atoms): 67 to 248 s each on 16 vCPUs (AMD EPYC, Intel Xeon).", "a search for resting places and paths, by the learned potential PET-MAD-S 1.6 (78 atoms): 765 s on 8 vCPUs (Intel Xeon).", "r²SCAN+rVV10 climbing elastic band in our DFT code, with a search for lower electronic states at its top, 2 runs (78 atoms): 1,102 to 1,238 s each on 16 vCPUs (AMD EPYC, Intel Xeon).", "single points in our DFT code, with searches for lower electronic states, by r²SCAN+rVV10, rev-vdW-DF2, RPBE, 4 runs (1 to 78 atoms): 32 to 706 s each on 16 vCPUs (AMD EPYC, Intel Xeon).", "HSE06+rVV10 single point in our DFT code, started from r²SCAN+rVV10's, with searches for lower electronic states, 2 runs (78 atoms): 32 to 34 s each on one H100.", "single points in our DFT code, with searches for lower electronic states, by r²SCAN+rVV10 (77 atoms): 926 s on 16 vCPUs (Intel Xeon).", "HSE06+rVV10 single point in our DFT code, started from r²SCAN+rVV10's, with searches for lower electronic states, 2 runs (1 to 77 atoms): 19 to 27 s each on one H200.", "r²SCAN+rVV10 relaxation of the solid metal in our DFT code (2 atoms): 20 s on 8 vCPUs (AMD EPYC)."]}